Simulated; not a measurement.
{"formula": "TlPbCrCl6", "space_group": "P312", "property": "magnetic ground state among collinear orders", "method": {"name": "r²SCAN+U+rVV10 (U = 1 eV on Cr)", "program": "dft", "known_error": "On oxides and halides with a U in our tests, it told rightly whether a magnet has a net moment or is an antiferromagnet in 158 of 184, missed measured ordered moments by 0.3 μB on average, and gave an order to 10 of 11 that really have none. Its competing phases and elements may have used any of our builds. Put on one zero, their energies agreed within 0.13 meV per atom in nine of ten, but about one magnetic run in fifty ended in another state."}, "notes": ["The moments are spins alone, and a site's is that within a sphere whose radius is about 0.4 of its atom's shortest bond.", "The values with spin–orbit coupling rest on a further run, with no atom moved and the spins started along c. All the others leave it out.", "In our tests on five chlorides and bromides, the gap in r²SCAN with a U was up to 1.5 eV too narrow."], "caution": "Some of these results are doubtful; see the notes after them.", "structure": {"cell": {"a": 6.957, "c": 6.369}, "sites": [["Tl", "1a", 0, 0, 0], ["Pb", "1d", "1/3", "2/3", 0.5], ["Cr", "1f", "2/3", "1/3", 0.5], ["Cl", "6l", 0.3951, 0.0551, 0.7193]], "relaxed_in": "r²SCAN+U+rVV10 (U = 1 eV on Cr)", "starting_structure": "a calculated one from the Alexandria database"}, "values": {"magnetic_order": "antiferromagnetic", "kind_of_order_is_decided_in_this_method": true, "net_moment_μB_per_formula_unit": 0.0, "site_moments_μB": {"Cr": [2.75, -2.75]}, "with_spin_orbit": {"sizes_of_spin_moments_μB": {"Cr": 2.74}}, "without_it_on_the_same_k_points": {"sizes_of_spin_moments_μB": {"Cr": 2.75}}, "list_of_orders": [{"order": "the ground state's order (spins opposed in all of the Cr–Cr pairs at 6.37 Å and 2/3 at 6.96 Å)", "energy_meV_per_magnetic_atom": -1.5}, {"order": "spins opposed in none of the Cr–Cr pairs at 6.37 Å and 2/3 at 6.96 Å", "energy_meV_per_magnetic_atom": -0.8}, {"order": "spins opposed in all of the Cr–Cr pairs at 6.37 Å and none at 6.96 Å", "energy_meV_per_magnetic_atom": -0.3}, {"order": "parallel spins", "energy_meV_per_magnetic_atom": 0}]}, "ground_state": {"method": "r²SCAN+U+rVV10", "program": "dft", "energy_above_hull_meV_per_atom": 78}, "notes_on_the_results": {"notes": ["By their coarse meshes of k-points, the list's energies can be several meV off.", "Spins are opposed in all of the Cr–Cr pairs at 6.37 Å and in 2/3 at 6.96 Å. The spins form alternating (101) layers, 4.4 Å apart. With its spins parallel, the net moment is 3.00 μB per formula unit, which counts the spin outside the spheres too.", "This is the lowest state found from five collinear starts. The list's distances and energies, per Cr, are from rougher runs with fewer k-points, on the structure relaxed from parallel spins. With the full k-points, and relaxed only where that promised a gain, this state lies 1.5 meV per Cr below parallel spins. Relaxing this order promised next to no gain, so its structure is the one to which the parallel start relaxed. The list leaves out the state without moments, which lies at +3195."]}}